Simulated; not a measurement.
{"fragment": "CH3C(CH2)OH", "formula": "C3H6O", "face": "Pt(111)", "about": "Part of a network of reactions for the thermal atomic layer deposition of Pt on itself. The slab was cut from the crystal at rev-vdW-DF2's lattice (a = 3.954 Å), and is 6.8 Å thick, with its lowest 50% of atoms held. In rev-vdW-DF2's tests of this slab with Cl, CO and an adatom, a finer k-mesh than the energies' moved an energy of adsorption by up to 0.02 eV (1.5%), a wider cell (where the site was the same) by 0.03 eV (1.7%), and more held layers by 0.04 eV (2.7%), where the percentages are of those energies' mean size.", "method": "Plane-wave PAW DFT. rev-vdW-DF2 made the structures and vibrations, from starts that learned potentials proposed, and r²SCAN+rVV10, optB88-vdW and RPBE are single points on those structures. optB88-vdW is close kin to rev-vdW-DF2, so their agreement shows little, and RPBE has no dispersion, so it binds large fragments too weakly. A star marks what is adsorbed. Each fragment is alone in its cell on a clean face, where a film that grows is crowded and rough. Energies are electronic, with no zero-point energy unless they say so. The slab is Pt76, with its lowest 38 atoms held, in a cell of 1.29 nm² by 25 Å, with a dipole correction. Its k-mesh is 2×2 shifted for structures and 3×3 shifted for energies, which are extrapolated from a Gaussian smearing of 0.2 eV. Each energy had a search for lower electronic states. rev-vdW-DF2's also tested for a magnet, and the other methods have spin only where it found one. Free molecules and solids were relaxed in rev-vdW-DF2 too, in cells and meshes of their own, and each method has one cutoff for them and the slab. Atoms count as bonded within 1.22 times the sum of their covalent radii plus 0.1 Å, and hollows of different stacking aren't told apart. Wavenumbers are with the slab held still, so by the reduced mass the stretch of a bond to one of its atoms is too low, by up to about half where that atom is much the lighter.", "search": "The learned potential PET-MAD relaxed 112 starts, which were made by docking it at random sites. It then tried 64 changes to the lowest. Another learned potential relaxed 144 more starts. DFT relaxed 5 of the proposed structures.", "known_errors": ["Against 9 binding energies of H, O and small molecules on Ru, Rh and Ir, derived from measurements, the mean absolute error was 0.33 eV (29% of the mean size) in rev-vdW-DF2, 0.49 (43%) in r²SCAN+rVV10, 0.33 (29%) in optB88-vdW and 0.29 (25%) in RPBE. In rev-vdW-DF2, all of them were too strong. RPBE's error is mostly that of NH₃ and two alkanes, which it binds too weakly or not at all. In rev-vdW-DF2, 7 differences between them of over 0.2 eV (0.61 on average) were 25% off, and 100% had the right sign. So rev-vdW-DF2 missed our pass mark (0.2 eV and 25%, with differences under 50% off and 85% right in sign). Trends between faces are barely tested. No measured case had a halogen, a precursor or a large ligand, or was on Mo or a compound.", "A random 75 early fragments were searched again, about three times as hard and from another seed. In rev-vdW-DF2 that found a state over 0.1 eV lower (3% of a mean formation energy) in 6 of them, by at most 0.8 eV. The larger ones among them had had about 50 to 65 starts on PET-MAD, where later ones have 112."], "adsorption_energy_eV": {"reaction": "CH3C(CH2)OH(g) → CH3C(CH2)OH*", "rev-vdW-DF2": -1.51, "r²SCAN+rVV10": -1.82, "optB88-vdW": -1.51, "RPBE": -0.38, "range": "1.44 eV, 110% of their mean size (0.31 eV without RPBE)", "signs": "agree"}, "formation_energy_eV": {"reaction": "3 CH4(g) + H2O(g) → CH3C(CH2)OH* + 4 H2(g)", "rev-vdW-DF2": 1.83, "r²SCAN+rVV10": 1.91, "optB88-vdW": 1.8, "RPBE": 3.34, "range": "1.54 eV, 69% of their mean size (0.11 eV without RPBE)", "signs": "agree"}, "desorption": {"about": "Whole, by detailed balance with an ideal gas, assuming that every collision sticks with no barrier, on 15 sites a nm². It may react sooner. The adsorbate's atoms vibrate harmonically on a rigid slab, with imaginary modes and those under 50 cm⁻¹ raised to that, which understates the entropy of what is loosely bound.", "°C": [200, 300, 400], "rev-vdW-DF2_zero_point_change_on_adsorbing_eV": 0.02, "free_energy_of_adsorption_at_10_Pa_eV": {"rev-vdW-DF2": [-0.16, 0.12, 0.39], "r²SCAN+rVV10": [-0.46, -0.19, 0.09], "optB88-vdW": [-0.16, 0.12, 0.39]}, "log10_rate_constant_per_s": {"rev-vdW-DF2": [2.3, 5.0, 6.9], "r²SCAN+rVV10": [-0.9, 2.4, 4.6], "optB88-vdW": [2.3, 5.0, 6.9], "range": [3.2, 2.6, 2.3]}, "unbound_at_this_structure_or_too_weakly_bound_for_a_rate_in": ["RPBE"]}, "in_rev-vdW-DF2": {"bonded": "C to 1 Pt (×2)", "bonds_to_the_slab_Å": {"C1–Pt(s)": [2.09], "C4–Pt(s)": [2.17]}, "own_bonds_Å": {"C1–C4": 1.51, "C4–C5": 1.51, "C4–O9": 1.38}, "bader_charge_e": 0.16, "bader_charges_e": {"C1": -0.06, "C4": 0.51, "C5": 0.03, "O9": -1.04}, "work_function_eV": {"clean": 5.95, "with_it": 5.44}, "d_band_centre_of_the_bonded_atoms_when_clean_eV": -2.18, "largest_move_of_a_slab_atom_Å": 0.21, "wavenumbers_cm-1": "62 100 118 216 221 262 367 427 462 498 582 710 784 951 982 998 1042 1086 1206 1319 1351 1383 1410 1423 2917 2949 2998 3025 3033 3371", "poses_and_their_eV_above_it_on_the_structures_mesh": [["C to 1 Pt (×2)", 0.0], ["C to 1 Pt (×2)", 0.02], ["C to 1 Pt", 0.14]], "structure_Å": "C1 0.00 0.00 2.15; H2 -0.99 0.28 2.55; H3 0.80 0.59 2.62; C4 0.25 -1.48 2.29; C5 -0.80 -2.27 3.04; H6 -1.81 -2.05 2.66; H7 -0.75 -1.98 4.10; H8 -0.61 -3.35 2.96; O9 1.49 -1.84 2.77; H10 2.18 -1.29 2.33; Pt(s) -0.07 0.62 0.16; Pt(s) 0.22 -2.11 0.21"}, "run_times": ["a search for a fragment's poses with the learned potential PET-MAD (86 atoms): 432 s on 16 vCPUs (Intel Xeon).", "relaxations with a learned potential, and not DFT (86 atoms): 27 s on one shared H100.", "rev-vdW-DF2 relaxation of a slab, 6 runs (76 to 86 atoms): 85 to 605 s each on 16 vCPUs (AMD EPYC, Intel Xeon).", "rev-vdW-DF2 single point on a slab, with a search for lower electronic states, 3 runs (76 to 86 atoms): 26 to 482 s each on 16 vCPUs (AMD EPYC).", "r²SCAN+rVV10 single point on a slab, with a search for lower electronic states, 2 runs (76 to 86 atoms): 201 to 405 s each on 16 vCPUs (AMD EPYC, Intel Xeon).", "optB88-vdW single point on a slab, with a search for lower electronic states, 2 runs (76 to 86 atoms): 106 to 173 s each on 16 vCPUs (AMD EPYC).", "RPBE single point on a slab, with a search for lower electronic states, 2 runs (76 to 86 atoms): 88 to 290 s each on 16 vCPUs (Intel Xeon).", "rev-vdW-DF2 force constants of an adsorbate by finite differences in the DFT code, 2 runs (86 atoms): 906 to 2,396 s each on 16 vCPUs (Intel Xeon)."]}